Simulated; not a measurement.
{"formula": "Cu2MoSe4", "space_group": "P-42m", "property": "point defect", "of": {"defect": "Sm on Cu's site"}, "method": {"name": "DD-RSH-CAM supercell at one k-point, with the atoms held where r²SCAN+rVV10 left them after a search in PBEsol, and corrected for its size, with the 4f electrons of Sm held in the core, as many as Sm³⁺ has, with a higher spin's energy counted from its closed shell's by a second code", "program": "VASP 6.6.1, with our DFT code for the band gap and the permittivities, our DFT code for the energy of a higher spin against its closed shell, and pydefect 0.10.1 for the correction", "known_error": "This sort of defect wasn't checked systematically, but donors' levels deeper than 0.1 eV were 0.4 eV from measured ones on average, and anion vacancies' 0.2 eV; any level at which the 4f shell of Sm gains or loses an electron is missing, and so is any charge that needs one. None of those checks against measurement had a state whose energy was counted from its closed shell's by a second code, as one is here."}, "notes": ["Charges from +2 to 0 were calculated, in a supercell of 56 atoms whose images lie 11.0 Å apart. There, at one mean-value k-point, away from Γ, VASP relaxed eleven defect structures with PBEsol, and then, with r²SCAN+rVV10, the best at each charge that the defect held. A relaxation stops, often at its first step in the second functional, once it is predicted to gain under 4 meV more in the first or 8 meV in the second, and that gain is counted. One that runs out of steps may have up to 50 meV left. The size correction (after Kumagai and Oba) uses a static permittivity of 6.4 to 8.6 by axis.", "The remaining notes are on the crystal's structure and ground state.", "r²SCAN+rVV10 puts Cu's and Ag's filled d levels too high, so such a compound's gap is typically 0.6 to 1.1 eV too narrow, and can close."], "caution": "Some of these results are doubtful; see the notes after them.", "structure": {"cell": {"a": 5.497, "c": 5.48}, "sites": [["Cu", "2e", 0.5, 0, 0], ["Mo", "1a", 0, 0, 0], ["Se", "4n", 0.2441, 0.2441, 0.2566]], "relaxed_in": "r²SCAN+rVV10", "starting_structure": "a calculated one from the Alexandria database"}, "values": {"host_band_gap_eV": 1.62, "stable_charges": [2, 1, 0], "further_charges_may_be_stable": true, "transition_levels": [{"charges": "+2/+1", "above_valence_band_eV": 0.56, "below_conduction_band_eV": 1.05}, {"charges": "+1/0", "above_valence_band_eV": 1.26, "below_conduction_band_eV": 0.36}]}, "ground_state": {"method": "r²SCAN+rVV10", "program": "our DFT code", "energy_above_hull_meV_per_atom": 45, "magnetic_order": "none"}, "notes_on_the_results": {"notes": ["VASP then ran DD-RSH-CAM on three of the defect's structures and on the perfect cell, with the atoms held. Those are the states that were stable in r²SCAN or might become so, and the hybrid hasn't tested any other charge. The valence-band top is the perfect cell's highest level, moved by r²SCAN's step from its k-point to the true top, and the gap of 1.6 eV is DD-RSH-CAM's by our DFT code. DD-RSH-CAM's share of exact exchange falls from 100% at short range to 14% at long range, which is the inverse of the crystal's electronic permittivity, and is half way between at 0.4 Å. Where a band edge is made of d levels whose shell isn't full, DD-RSH-CAM's gap can be far too wide: by 1 to 3 eV in the monoxides from MnO to NiO (Liu et al., 2020, J. Phys.: Condens. Matter 32, 015502). In our tests it is 0.7 eV too wide in TiO₂, whose shell is empty, and in LiCoO₂, whose cobalt has no moment, it is 6.5 eV where HSE06 gives 4.2. In our tests DD-RSH-CAM gives Cu₂O its measured gap, but makes those of CuCl, CuBr and CuI 0.5 to 0.8 eV too wide.", "As the Fermi level rises through the gap, the defect's charge goes from +2 to +1, then 0. (+2/+1) lies 0.56 eV above the valence-band top and 1.05 eV below the conduction-band bottom. (+1/0) lies 1.26 eV above the valence-band top and 0.36 eV below the conduction-band bottom. No negative state was found to be stable in the gap.", "Counting from the valence-band top, the study from r²SCAN+rVV10's energies, in HSE06's gap of 1.4 eV, has (+2/+1) at 0.43 eV; (+1/0) at 1.13 eV. That puts (+2/+1) 0.93 eV and (+1/0) 0.22 eV below HSE06's conduction-band bottom.", "At a charge of +2, it has 6 Se at 2.76 to 3.21 Å and 2 Cu at 3.17 to 3.35 Å, where Cu had 4 Se at 2.40 Å and 2 Mo at 2.75 Å (of which 2 Mo are now 3.38 to 3.68 Å away and 1 Se is now 3.67 Å away), and lies 2.1 Å off the site, and 2 Se atoms have moved 0.7 to 0.9 Å off their sites. At a charge of +1, with one unpaired electron and 70% of the atoms' spin on one Mo, it has 5 Se at 2.77 to 3.26 Å, 1 Mo at 3.15 Å and 1 Cu at 3.16 Å, where Cu had 4 Se at 2.40 Å and 2 Mo at 2.75 Å (of which 1 Mo is now 3.62 Å away and 1 Se is now 3.49 Å away), and lies 1.8 Å off the site, and one Se atom has moved 0.9 Å away from the defect's site. At a charge of 0, with two unpaired electrons and 56% of the atoms' spin on two Mo, it has 6 Se at 2.79 to 3.27 Å, 2 Mo at 3.18 to 3.24 Å and 2 Cu at 3.27 to 3.33 Å, where Cu had 4 Se at 2.40 Å and 2 Mo at 2.75 Å, and lies 1.5 Å off the site, and 2 Se atoms have moved 0.7 to 0.9 Å away from the defect's site.", "Where a closed shell's last filled and first empty orbitals lay close in energy and were at least partly localised, our DFT code relaxed it in r²SCAN+rVV10 both without spin and as a triplet. For the charge of 0, where they lay 0.25 eV apart, the triplet was then relaxed in VASP too, and there it lies 0.01 eV lower than the closed shell, and so takes its place. So the spin at 0 is unsure in r²SCAN+rVV10. Our DFT code then ran DD-RSH-CAM on both spins, each held at its own structure in r²SCAN+rVV10. The higher spin's energy is VASP's for the closed shell plus our DFT code's difference, and its atoms' spins are our DFT code's, by Hirshfeld's partition. In DD-RSH-CAM the triplet at 0 is 0.26 eV lower than the closed shell, and takes its place. At the closed shell's structure instead, the triplet lies 0.20 eV lower than the closed shell. No state with opposed spins and no net moment was sought.", "At a charge of 0, DD-RSH-CAM leaves a force of 0.9 eV/Å, net of any in the perfect cell, on an atom, so that state might gain up to some tenths of an eV by relaxing.", "The 4f electrons of Sm are held in the core, so any band edge, level or trapping that they would bring is left out. No run was made at a negative charge, since the search stops where PBEsol shows no level of the defect's own for more electrons, so such a state isn't ruled out.", "Each charge's spin was chosen at a k-point that splits degenerate levels, and in PBEsol unless another came close there or a triplet was run as above, so a higher one may be the true one. At a charge of +2 it has moved so far that it is really an interstitial beside a vacancy. Only the nearest neighbours are listed, so longer bonds may be left out.", "The remaining notes are on the crystal's structure and ground state.", "Another structure of this formula, one built by analogy with a form of Cu₂WSe₄, in space group I-42m, lies 8 meV per atom below the crystal."]}, "run_times": {"this_property": ["Our DFT code, r²SCAN DFPT permittivity and Born charges with their ground state (7 atoms, 128 k-points, further k-points of its own for the field's response): 18 s on 16 vCPUs (AMD EPYC).", "Our DFT code, RPA@r²SCAN dielectric matrix at one q-point with its ground state (7 atoms, 2 k-points, 691 empty bands, 150 eV screening cutoff): 20 s on 16 vCPUs (Intel Xeon).", "Our DFT code, DD-RSH-CAM single point (7 atoms, 5×5×5 k-mesh): 68 s on 16 vCPUs (Intel Xeon).", "Our DFT code, DD-RSH-CAM's screened stand-in single point with band energies (7 atoms, 5×5×5 k-mesh, bands at 6 k-points): 2.1 min on 16 vCPUs (Intel Xeon).", "Our DFT code, r²SCAN single point, 2 runs (7 atoms): 7 s (54 k-points) and 14 s (250 k-points) on 4 vCPUs (AMD EPYC).", "Our DFT code, r²SCAN single point with band energies, 4 runs (7 atoms): from 11 s (108 k-points, bands at 4 k-points) to 22 s (128 k-points, bands at 99 k-points) on 4 vCPUs, summing to 61 s.", "Our DFT code, HSE06 single point with band energies (7 atoms, 5×5×5 k-mesh, bands at 6 k-points): 60 s on 16 vCPUs (AMD EPYC).", "Our DFT code, r²SCAN DFPT Γ-point phonons, permittivity and Born charges with their ground state (7 atoms, 128 k-points, further k-points of its own for the field's response): 34 s on 16 vCPUs (AMD EPYC).", "pydefect, finite-size charge corrections, 10 runs: 2 to 6 s each on 4 vCPUs, summing to 28 s.", "Our DFT code, r²SCAN+rVV10 relaxation of a supercell's atoms, to compare its spins, 2 runs (56 atoms, 1 k-point): 2.3 min (2 steps) and 9.2 min (spin-polarised, 4 steps) on 4 vCPUs (Intel Xeon).", "Our DFT code, DD-RSH-CAM single point of a supercell, to compare its spins, 3 runs (56 atoms, 1 k-point): from 2.9 min to 7.0 min (spin-polarised) on 4 vCPUs (Intel Xeon), summing to 17 min.", "Its runs, timed or not, include those on the perfect crystal, and the semilocal search for the defect's structures."]}}